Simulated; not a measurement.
{"conductor": "Al (fcc)", "boundary": "Σ55 (756)[11-2] symmetric tilt boundary", "disorientation_deg": 57.6, "series": ["The resistance of grain boundaries in Al (fcc): symmetric tilt about [11-2]", "The resistance of the Σ55 (756)[11-2] symmetric tilt boundary in cubic conductors"], "method": "Landauer transmission at zero bias between two semi-infinite perfect crystals, from plane-wave PAW DFT in our DFT code, in r²SCAN, PBEsol and LAK (the meta-GGA of Lebeda, Aschebrock and Kümmel), all on one structure. The junction's potential comes from a slab of 262 atoms, with about 15 Å or more of each crystal, k-points that span 38 Å or more, a Gaussian smearing of 0.1 eV and no search for lower electronic states. Each crystal's potential comes from a bulk run of its own. The plane waves fade out smoothly around 300 eV in r²SCAN, 300 eV in PBEsol and 570 eV in LAK. The conductance per area, G, is averaged over the electrons' energies at 300 K, with the atoms at rest, and is summed over 496 inequivalent k-points in r²SCAN, which the program refined. With G₁ and G₂ the perfect crystals' ballistic conductances, the specific resistance is 1/G − (1/G₁ + 1/G₂)/2, a formula that takes the arriving electrons' directions to be randomised. 1 fΩ m² is 10⁻¹⁵ Ω m². In r²SCAN, PBEsol and LAK we left out the program's second self-consistent run, at 300 K and on refined k-points.", "structure_found_by": "The clean boundary is flat, ordered and at 0 K. 2,584 trials on interatomic potentials, ranked by the learned potential PET-MAD, proposed its forms. r²SCAN relaxed the best in a periodic bicrystal, whose boundaries are about 14 Å apart, and this is the lowest that ended soundly, or the simplest that ties with it. It was then set between two perfect crystals at r²SCAN's lattice, which were held at the offset of that bicrystal's grains, and r²SCAN relaxed the 20 Å between them again, in a slab with about 7 Å or more of each.", "tests": "On 15 ordered grain boundaries in 11 conductors, 25 Å of each crystal in the slab changed the resistance by at most 0.5%. Relaxing a region about 10 Å thicker around each of those boundaries changed its resistance by at most 2%. As a second code, SIESTA with TBtrans repeated 200 of our smaller ordered boundaries in PBEsol, on the same structures and by the same formula. Of those, 95 had a guest, and 183 were drawn at random. It gave no result on 2 more. Our DFT code's whole resistance differed from SIESTA's by a median 1.3%, and by at most 20%.", "lab_check": "This method missed its lab check. As a share of what measured polycrystals show for each boundary crossed, which is itself uncertain by up to twofold, the median resistance of clean coincidence boundaries was about 90% in Al, 20% in Cu and 20% in Ni. Against less certain measurements it was about 50% in Au and 80% in Mo. Aluminium's coherent twin resisted 9 times as much as in its one measurement, in each of two programs. Earlier studies by this method missed too, as real boundaries in bulk metals resisted more than the calculated ones.", "results": {"r²SCAN": {"specific_resistance_fOhm_m2": 0.32, "conductance_per_fOhm_m2": 0.9652, "perfect_crystal's_ballistic_conductance_per_fOhm_m2": 1.4, "percent_of_channels_reflected": 30.8, "program's_estimate_of_the_k_sum's_error_in_the_conductance_percent": 0.7}, "PBEsol": {"specific_resistance_fOhm_m2": 0.275, "conductance_per_fOhm_m2": 1.047, "perfect_crystal's_ballistic_conductance_per_fOhm_m2": 1.47, "percent_of_channels_reflected": 28.8, "program's_estimate_of_the_k_sum's_error_in_the_conductance_percent": 0.8}, "LAK": {"specific_resistance_fOhm_m2": 0.332, "conductance_per_fOhm_m2": 0.9409, "perfect_crystal's_ballistic_conductance_per_fOhm_m2": 1.37, "percent_of_channels_reflected": 31.2, "program's_estimate_of_the_k_sum's_error_in_the_conductance_percent": 0.8}}, "range_across_methods_as_percent_of_their_mean": 18.3, "resistivity_that_one_such_boundary_across_a_line_every_10_nm_would_add_uOhm_cm": {"r²SCAN": 3.2, "PBEsol": 2.75, "LAK": 3.32}, "copper_calculated_likewise": {"boundary": "Σ55 (756)[11-2] symmetric tilt boundary", "specific_resistance_fOhm_m2": {"r²SCAN": 0.173, "PBEsol": 0.172, "LAK": 0.177}, "this_boundary's_over_that": {"r²SCAN": 1.8, "PBEsol": 1.6, "LAK": 1.9}}, "the_boundary": {"about": "In r²SCAN, for the clean boundary in the periodic bicrystal. A bond joins atoms within 3.41 Å. An atom is disturbed if its neighbours lie, as a root mean square, over a tenth of the shortest bond from their places in either grain.", "lattice_constants_A": [3.995, 3.995, 3.995], "energy_J_m2": 0.548, "excess_volume_A3_per_A2": 0.33, "repeat's_area_A2": 83.7, "the_boundary's_plane_is": "a glide plane", "disturbed_atoms_per_nm2": 31.1, "net_bonds_missing_per_nm2": 12.0, "shortest_distances_A": {"bicrystal": {"Al–Al": 2.63}, "bulk": {"Al–Al": 2.82}}}, "its_electrons": {"method": "r²SCAN", "percent_reflected_at_0.15_eV_below_the_Fermi_level_at_it_and_0.15_eV_above": [30, 31, 30]}, "structure": {"repeat_in_the_plane_A": [[4.8924, 0.0, 0.0], [1.6308, 17.1041, 0.0]], "lower_crystal": {"fills_the_heights_below_A": 3.972, "vectors_A": [[4.8924, 0.0, 0.0], [1.6308, 17.1041, 0.0], [-2.4462, -1.3994, 0.1904]], "atoms_A": [["Al", 6.116, 13.528, 6.923]]}, "atoms_between_A": [["Al", 0.409, 0.311, 4.07], ["Al", 4.485, 16.018, 4.266], ["Al", 2.037, 14.619, 4.455], ["Al", 4.48, 13.22, 4.648], ["Al", 2.035, 11.821, 4.839], ["Al", 4.483, 10.423, 5.028], ["Al", 2.036, 9.027, 5.22], ["Al", 4.482, 7.626, 5.409], ["Al", 2.032, 6.225, 5.595], ["Al", 4.48, 4.82, 5.784], ["Al", 2.034, 3.422, 5.974], ["Al", 4.485, 2.024, 6.163], ["Al", 2.039, 0.629, 6.352], ["Al", 6.109, 16.332, 6.545], ["Al", 3.657, 14.928, 6.737], ["Al", 6.1, 13.52, 6.94], ["Al", 3.663, 12.117, 7.135], ["Al", 1.226, 10.726, 7.338], ["Al", 3.675, 9.338, 7.52], ["Al", 1.217, 7.944, 7.7], ["Al", 3.657, 6.533, 7.879], ["Al", 1.21, 5.124, 8.065], ["Al", 3.657, 3.717, 8.259], ["Al", 1.226, 2.326, 8.462], ["Al", 3.675, 0.941, 8.651], ["Al", 2.849, 16.662, 8.807], ["Al", 5.276, 15.238, 9.0], ["Al", 2.831, 13.817, 9.188], ["Al", 5.295, 12.405, 9.426], ["Al", 2.873, 11.019, 9.659], ["Al", 5.306, 9.661, 9.858], ["Al", 2.849, 8.259, 9.974], ["Al", 5.278, 6.847, 10.127], ["Al", 2.826, 5.412, 10.328], ["Al", 0.39, 4.005, 10.519], ["Al", 2.871, 2.628, 10.804], ["Al", 0.409, 1.297, 11.02], ["Al", 4.479, 16.985, 11.11], ["Al", 2.036, 15.592, 11.193], ["Al", 4.436, 14.102, 11.423], ["Al", 2.052, 12.681, 11.705], ["Al", 4.476, 11.402, 12.189], ["Al", 2.016, 9.99, 12.245], ["Al", 4.457, 8.584, 12.3], ["Al", 2.005, 7.163, 12.353], ["Al", 4.479, 5.68, 12.521], ["Al", 1.948, 4.232, 12.811], ["Al", 2.001, 1.528, 13.402], ["Al", 4.422, 2.991, 13.422], ["Al", 4.453, 0.162, 13.432], ["Al", 3.646, 15.803, 13.459], ["Al", 6.105, 14.491, 13.475], ["Al", 2.843, 5.939, 14.6], ["Al", 5.277, 7.251, 14.616], ["Al", 2.822, 8.714, 14.643], ["Al", 2.791, 11.543, 14.653], ["Al", 5.262, 10.081, 14.673], ["Al", 5.209, 12.784, 15.264], ["Al", 2.848, 14.232, 15.554], ["Al", 5.267, 15.715, 15.722], ["Al", 1.195, 0.032, 15.775], ["Al", 3.646, 1.438, 15.83], ["Al", 1.215, 2.85, 15.885], ["Al", 3.683, 4.129, 16.37], ["Al", 1.174, 5.55, 16.652], ["Al", 3.667, 7.04, 16.882], ["Al", 1.218, 8.433, 16.965], ["Al", 3.67, 9.849, 17.055], ["Al", 1.24, 11.18, 17.271], ["Al", 3.652, 12.557, 17.556], ["Al", 6.088, 13.964, 17.746], ["Al", 3.647, 15.399, 17.948], ["Al", 6.11, 16.811, 18.101], ["Al", 2.044, 1.109, 18.216], ["Al", 4.504, 2.467, 18.415], ["Al", 2.034, 3.853, 18.648], ["Al", 4.462, 5.265, 18.887], ["Al", 2.014, 6.686, 19.074], ["Al", 4.479, 8.11, 19.268], ["Al", 2.044, 9.493, 19.424], ["Al", 4.487, 10.878, 19.612], ["Al", 2.026, 12.269, 19.816], ["Al", 4.471, 13.676, 20.009], ["Al", 2.026, 15.085, 20.195], ["Al", 4.479, 16.496, 20.374], ["Al", 0.414, 0.786, 20.555], ["Al", 2.857, 2.174, 20.737], ["Al", 0.401, 3.565, 20.939], ["Al", 2.838, 4.968, 21.135], ["Al", 5.288, 6.376, 21.338], ["Al", 2.847, 7.78, 21.529], ["Al", 5.301, 9.182, 21.723], ["Al", 2.855, 10.576, 21.912], ["Al", 5.296, 11.974, 22.101], ["Al", 2.849, 13.372, 22.291], ["Al", 5.294, 14.777, 22.48], ["Al", 2.851, 16.178, 22.665], ["Al", 3.667, 0.475, 22.855], ["Al", 1.221, 1.87, 23.047], ["Al", 3.666, 3.269, 23.236], ["Al", 1.218, 4.668, 23.427], ["Al", 3.667, 6.067, 23.619], ["Al", 1.223, 7.466, 23.808], ["Al", 3.671, 8.863, 24.005]], "upper_crystal": {"fills_the_heights_above_A": 24.103, "vectors_A": [[-4.8924, 0.0, 0.0], [-1.6308, -17.1041, 0.0], [2.4462, 1.3994, 0.1904]], "atoms_A": [["Al", 0.408, 3.576, 20.961]]}}, "run_times": ["r²SCAN relaxation between two leads, in our DFT code (178 atoms): 111 s on 32 vCPUs (AMD EPYC 9755).", "r²SCAN transmission in our DFT code (262 atoms): 140 s on one H100.", "PBEsol transmission in our DFT code (262 atoms): 139 s on one H100.", "LAK transmission in our DFT code (262 atoms): 225 s on one H100."]}